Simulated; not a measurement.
{"film": "amorphous In–Ga–Zn oxide (In:Ga:Zn = 1:2:1)", "defect": "one H in an oxygen vacancy", "method": "Plane-wave PAW DFT in VASP 6.6.1, with the potentials In_d, Ga_d_GW, Zn, O and H, at 450 eV, in a periodic amorphous cell of about 72 metal atoms, made self-consistent at the one k-point (¼, ¼, ¼). Each run begins with a rough one in PBEsol, which in a charged cell gives a BRMIX warning, as it starts from neutral atoms. Every run is a single point at a structure that r²SCAN relaxed in our DFT code, in a cell that a learned potential had quenched. A defect's structure is a minimum from a search about one site. It needn't be the lowest there, nor its charge the stable one. The cell has one defect for about 100 O, and a uniform background cancels any charge. Its O are matched to the perfect film's by the least movement, which also names any vacant site, and a distance from the defect is from the nearest of that site and its H. r²SCAN and LAK are meta-GGAs, and HSE06 is a screened hybrid. A hyperfine coupling, as ESR or ENDOR sees it, is between the cell's one unpaired electron and a nucleus, with the atoms at rest, scalar relativity and no spin–orbit coupling. It has an isotropic (Fermi contact) part and a dipolar one, and its principal values include both. The core's polarisation is included for O, and left out for the metals. The nuclear g-factors are 5.586 for ¹H, −0.758 for ¹⁷O, 1.231 for ¹¹⁵In, 1.344 for ⁶⁹Ga and 0.350 for ⁶⁷Zn, from PySCF's table. An atom's spin is that within its own sphere, so the atoms' spins add up to less than one, and H's small sphere holds only about 37% of a neutral H atom's. The spread is the share of the atoms over which the spin lies, by the participation ratio of their spins' sizes. The pattern's standard deviation is that in field of all the ESR lines together, resolved splittings included, from the couplings of all the cell's In, Ga and H, taken as those isotopes, over all directions, at a g of 2 and in a much greater field. It isn't one line's width, and where one nucleus gives most of it, ESR may see separate lines. In, Ga and Zn count as bonded to O within 2.65, 2.35 and 2.5 Å, and to H within 2.45, 2.2 and 2.25, and H to O within 1.3.", "film's_making": "The film is modelled by 8 cubic, periodic and stoichiometric cells of 171 atoms, with no surface and no hydrogen of their own. A learned potential cooled each from a melt, at 10 K/ps from 1,900 to 700 K, at no pressure. r²SCAN relaxed the cells to zero pressure, though a cube keeps a shear stress of about 1 GPa, and aged them: it put a vacancy (neutral, and +2) or a proton at each O, or a hydride beside each metal atom, relaxed, undid that and relaxed again, and kept any form that was over 0.04 eV lower with no O–O or metal–metal bond. A wider search can still find lower ones. A sputtered or ALD film isn't made so, and its structure may differ.", "known_errors": "Such a form is almost never the stable one, and many sites have none. Of about 2,100, 99% lay over the mean of the two neighbouring charges in HSE06, and a neutral H atom by 1.7 to 3.2 eV. In eight small radicals in r²SCAN, each element's largest principal values were on average within 3% of those of PySCF with all electrons. In another, whose spin lies in a p orbital of O, r²SCAN's isotropic part there was 50% too large, and HSE06's 4%. At a Zn with spin in its d shell, the core's term that is left out can exceed the isotropic coupling. In six defects' cells in r²SCAN, four k-points moved the largest isotropic coupling by at most 3%, though in three the gap closed, so a larger cell, which wasn't tried, might not hold the electron so. LAK's and HSE06's values are at r²SCAN's structure, and would differ at their own. No second code has repeated a film.", "lab_check": "Against the largest principal values at ten nuclei, of interstitial Zn in ZnSe, H in CaF₂, muonium in MgO and the radicals ZnH, GaO and InO, HSE06's median miss was 5%, with eight within 30%, which passes our bars of 15% and three quarters. r²SCAN's was 5%, and LAK's 6%. But the only Ga and In among them, in GaO and InO, were 46 and 68% too small in HSE06, 30 and 44% in r²SCAN, and 10 and 12% in LAK. We found no measured coupling of a vacancy, or in a film.", "series": "Hyperfine couplings: single H atoms in oxygen vacancies in amorphous In–Ga–Zn oxide (In:Ga:Zn = 1:2:1)", "cell": {"name": "cell 5, site 151", "atoms_with_no_defect": "In18 Ga36 Zn18 O99", "side_Å": 13.03, "film's_density_g/cm³": 5.66}, "charge": "0", "hydrogen_is": "H on metal", "metals_about_the_vacant_site_in_the_perfect_film": "InGa2", "atoms_within_4_Å_of_the_defect_or_described_below,_by_their_numbers_in_this_cell,_xyz_in_Å": "the vacant site: -0.21 -0.13 0.38; H 170: 0.00 0.00 0.00; Ga 44: -0.62 0.07 -1.47; In 17: 1.45 1.03 0.84; O 89: -0.12 0.84 2.50; Ga 51: -1.04 -0.75 2.78; O 119: -0.18 -2.59 -0.72; Zn 67: 0.96 -2.56 0.83; O 150: 2.37 -1.21 0.76; O 75: -2.42 -0.31 -1.46; O 120: -1.08 1.89 -1.87; O 73: 0.48 -0.17 -2.86; O 112: 0.04 -2.15 2.49; O 136: 2.56 0.67 -1.28; O 139: 0.90 2.88 0.07; In 3: -3.40 -0.95 0.39; Ga 18: 3.05 -1.10 -0.98; Ga 29: -2.95 1.62 -1.38; Zn 69: -0.80 3.64 -0.64; O 98: 3.15 0.87 2.00; Ga 38: 1.98 1.12 -3.12; Ga 50: -1.71 -3.64 -0.72; In 16: 1.14 -3.49 3.68; In 7: -1.74 -0.13 6.36; O 94: -5.20 -1.29 1.27; O 117: -1.89 -0.97 4.35", "electrons": "one more than O²⁻, OH⁻, H⁻ and H₂ need", "spin's_spread": {"r²SCAN": 0.043, "LAK": 0.044, "HSE06": 0.038}, "atom_with_the_most_spin_in_its_sphere": {"r²SCAN": "In 3", "LAK": "In 3", "HSE06": "In 3"}, "nuclei,_which_are_any_H_and_the_atoms_with_the_most_spin_or_contact_density": [{"nucleus": "¹H of atom 170", "neighbours_(and_how_many_O_each_metal_has)": "Ga at 1.59 Å (3 O), In at 1.97 Å (5 O); nearest O at 2.64 and 2.69 Å", "spin_in_s,_p_and_d": {"r²SCAN": "0.002 0.000 0.000", "LAK": "0.002 0.000 0.000", "HSE06": "0.002 0.000 0.000"}, "isotropic_coupling_MHz": {"r²SCAN": 9.5, "LAK": 9.9, "HSE06": 7.5}, "principal_values_MHz": {"r²SCAN": [6.8, 7.8, 13.8], "LAK": [7.2, 8.3, 14.0], "HSE06": [4.6, 5.6, 12.2]}}, {"nucleus": "¹¹⁵In of atom 3", "neighbours": "O at 2.03, 2.12, 2.19 and 2.20 Å; nearest metal Ga at 3.16 Å", "from_the_defect_Å": 3.3, "in_the_perfect_film": "O at 2.01, 2.09, 2.14, 2.16 and 2.19 Å; nearest metal Ga at 3.11 Å", "moved_from_there_Å": 0.37, "spin_in_s,_p_and_d": {"r²SCAN": "0.075 0.083 0.009", "LAK": "0.076 0.088 0.007", "HSE06": "0.084 0.083 0.010"}, "isotropic_coupling_MHz": {"r²SCAN": 2213, "LAK": 2115, "HSE06": 2311}, "principal_values_MHz": {"r²SCAN": [2124, 2126, 2389], "LAK": [2023, 2024, 2296], "HSE06": [2217, 2219, 2496]}}, {"nucleus": "⁶⁹Ga of atom 51", "neighbours": "O at 1.79, 1.80 and 1.86 Å; nearest metal Ga at 3.03 Å", "from_the_defect_Å": 2.61, "in_the_perfect_film": "O at 1.81, 1.83, 1.85 and 1.94 Å; nearest metal Zn at 2.94 Å", "moved_from_there_Å": 0.68, "spin_in_s,_p_and_d": {"r²SCAN": "0.032 0.057 0.013", "LAK": "0.030 0.052 0.012", "HSE06": "0.031 0.058 0.013"}, "isotropic_coupling_MHz": {"r²SCAN": 603, "LAK": 581, "HSE06": 571}, "principal_values_MHz": {"r²SCAN": [561, 561, 687], "LAK": [536, 537, 669], "HSE06": [528, 529, 655]}}, {"nucleus": "¹⁷O of atom 94", "neighbours_(and_how_many_O_each_metal_has)": "Ga at 1.85 Å (4 O), In at 2.03 Å (4 O), In at 2.13 Å (5 O)", "from_the_defect_Å": 5.2, "in_the_perfect_film": "Ga at 1.85 Å (4 O), In at 2.01 Å (5 O), In at 2.09 Å (5 O)", "moved_from_there_Å": 0.36, "spin_in_s,_p_and_d": {"r²SCAN": "0.003 0.040 0.000", "LAK": "0.003 0.043 0.000", "HSE06": "0.003 0.037 0.000"}, "isotropic_coupling_MHz": {"r²SCAN": -23.6, "LAK": -25.6, "HSE06": -23.0}, "principal_values_MHz": {"r²SCAN": [-15.3, -15.7, -39.7], "LAK": [-17.3, -17.6, -42.0], "HSE06": [-15.3, -15.6, -38.0]}}, {"nucleus": "¹⁷O of atom 117", "neighbours_(and_how_many_O_each_metal_has)": "Ga at 1.80 Å (3 O), Zn at 1.93 Å (4 O), In at 2.18 Å (6 O)", "from_the_defect_Å": 4.39, "in_the_perfect_film": "Ga at 1.83 Å (4 O), Zn at 1.96 Å (4 O), In at 2.16 Å (5 O)", "moved_from_there_Å": 2.42, "spin_in_s,_p_and_d": {"r²SCAN": "0.003 0.038 0.000", "LAK": "0.003 0.043 0.000", "HSE06": "0.003 0.034 0.000"}, "isotropic_coupling_MHz": {"r²SCAN": -26.3, "LAK": -28.4, "HSE06": -24.0}, "principal_values_MHz": {"r²SCAN": [-18.1, -18.6, -42.0], "LAK": [-19.8, -20.5, -45.0], "HSE06": [-16.6, -16.9, -38.5]}}, {"nucleus": "¹¹⁵In of atom 16", "neighbours": "O at 2.03, 2.10, 2.13, 2.23 and 2.31 Å; nearest metal Ga at 2.86 Å", "from_the_defect_Å": 4.9, "in_the_perfect_film": "O at 2.00, 2.06, 2.08, 2.32 and 2.39 Å; nearest metal Ga at 2.87 Å", "moved_from_there_Å": 0.12, "spin_in_s,_p_and_d": {"r²SCAN": "0.003 0.003 0.001", "LAK": "0.002 0.003 0.001", "HSE06": "0.003 0.003 0.001"}, "isotropic_coupling_MHz": {"r²SCAN": 79.9, "LAK": 68.6, "HSE06": 66.9}, "principal_values_MHz": {"r²SCAN": [76.0, 76.9, 86.7], "LAK": [64.5, 65.3, 75.9], "HSE06": [63.3, 63.9, 73.6]}}, {"nucleus": "¹¹⁵In of atom 7", "neighbours": "O at 2.12, 2.18, 2.20, 2.20, 2.21 and 2.30 Å; nearest metal Zn at 3.11 Å", "from_the_defect_Å": 6.17, "in_the_perfect_film": "O at 2.05, 2.07, 2.18, 2.18 and 2.28 Å; nearest metal Zn at 3.38 Å", "moved_from_there_Å": 0.29, "spin_in_s,_p_and_d": {"r²SCAN": "0.002 0.001 0.001", "LAK": "0.002 0.002 0.001", "HSE06": "0.002 0.001 0.001"}, "isotropic_coupling_MHz": {"r²SCAN": 52.8, "LAK": 46.9, "HSE06": 46.3}, "principal_values_MHz": {"r²SCAN": [50.4, 50.6, 57.5], "LAK": [44.3, 44.5, 52.0], "HSE06": [44.0, 44.2, 50.7]}}], "ESR_pattern's_standard_deviation_mT": {"whole": {"r²SCAN": 229.0, "LAK": 218.8, "HSE06": 238.7}, "without_the_nucleus_that_adds_most": {"r²SCAN": 26.4, "LAK": 25.1, "HSE06": 24.6}}, "run_times": ["r²SCAN single point with spin, and hyperfine couplings, in VASP (171 atoms): 2,317 s on 16 vCPUs (AMD EPYC).", "LAK single point with spin, and hyperfine couplings, in VASP (171 atoms): 2,387 s on 16 vCPUs (AMD EPYC).", "HSE06 single point with spin, and hyperfine couplings, in VASP (171 atoms): 5,122 s on 32 vCPUs (AMD EPYC)."]}